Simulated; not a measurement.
{"formula": "NaTl(BF4)2", "space_group": "P-3", "property": "band gap", "method": {"name": "HSE06, without phonons or spin–orbit coupling, but for the values that name the coupling", "program": "dft", "known_error": "In our tests on ten halides of Tl or Pb, HSE06 without spin–orbit coupling missed the measured gap by 0.3 eV on average, either way."}, "notes": ["HSE06's band edges were sought on its k-mesh, at points where the ground state's bands lie at or near their edges, and where its own levels pointed to a narrower gap. So a place that symmetry doesn't fix is usually taken from those bands, and is only rough.", "The change that spin–orbit coupling makes to the gap is from HSE06 made self-consistent with it.", "In our tests on five halides of Tl or Pb, HSE06's gap with the coupling was 0.4 to 1.0 eV narrower than the measured one.", "Coordinates of k are in the reciprocal axes of the conventional cell."], "structure": {"cell": {"a": 5.101, "c": 7.927}, "sites": [["Na", "1a", 0, 0, 0], ["Tl", "1b", 0, 0, 0.5], ["B", "2d", "1/3", "2/3", 0.2411], ["F", "2d", "1/3", "2/3", 0.4189], ["F", "6g", 0.1089, 0.3824, 0.1839]], "relaxed_in": "r²SCAN", "starting_structure": "a calculated one from the Alexandria database"}, "values": {"band_gap_eV": 7.44, "gap_type": "indirect", "valence_top_at": "near k = (0.65, −0.35, 0.18)", "conduction_bottom_at": "A", "least_direct_gap_eV": 7.61, "least_direct_gap_at": "M", "band_gap_with_spin_orbit_eV": 7.09, "least_direct_gap_with_spin_orbit_eV": 7.16}, "ground_state": {"method": "r²SCAN", "program": "dft", "energy_above_hull_meV_per_atom": 7, "band_gap_eV": 6.75, "band_gap_with_spin_orbit_eV": 6.34, "magnetic_order": "none"}, "run_times": {"this_property": ["HSE06 single point with band energies, 2 runs (12 atoms): 9 s (24 k-points, bands at 1 k-point) and 15 s (36 k-points, bands at 3 k-points) on 16 vCPUs (Intel Xeon).", "HSE06+SOC single point with band energies (12 atoms, 24 k-points, bands at 1 k-point): 62 s on 16 vCPUs (Intel Xeon).", "Together these used 23 vCPU-minutes."]}}